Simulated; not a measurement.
{"formula": "K4ScPa3Te8", "space_group": "R-3m", "property": "relaxed structure and formation energy", "method": {"name": "r²SCAN+rVV10", "program": "dft", "known_error": "On compounds of Pa to Cm in our tests, with or without rVV10, it missed over 50 measured formation enthalpies by 0.07 to 0.08 eV per atom and 147 volumes by 2.2% on average. Its competing phases and elements may have used any of our builds. Put on one zero, their energies agreed within 0.13 meV per atom in nine of ten, but about one magnetic run in fifty ended in another state."}, "notes": ["A learned potential took the relaxation's first steps, and DFT finished it. No distortion of lower symmetry was looked for, except any that an order of spins or orbitals brings, so the crystal may be unstable against one.", "The values with spin–orbit coupling rest on a further run, with no atom moved and the spins started along c. All the others leave it out. With Pa to Cm we haven't tested the coupling's effect on the formation energy against measurement, and it can differ much between functionals and between programs.", "The hull is built from a list of measured and predicted phases of these elements, in the same method. Most of those were relaxed by a learned potential and then loosely by DFT, which in a few left the potential's cell as it was.", "In our tests the cohesive energies of 22 transition metals missed by 0.4 eV per atom on average, and a compound carries its elements' errors in proportion.", "In our tests the cohesive energies of Th to Cm missed by up to 1 eV per atom.", "A label such as K1 counts that element's sites, in the structure's order.", "The formation energy is relative to bcc K, hcp Sc (ferromagnetic in r²SCAN+rVV10, unlike the real metal; the moments lower that metal by about 40 meV per Sc atom), tetragonal Pa and trigonal Te.", "Our list of phases has no other structure of this formula, so none was compared.", "Few compounds of Pa have been made, so a missing competing phase is likelier than usual.", "A partly filled 5f shell has several states in r²SCAN, and a calculation can end in one that is up to 0.1 eV per atom above the lowest, with another gap and another ranking of the magnetic orders.", "The moments on protactinium are the spins alone, without the orbital moment, which opposes the spin and is usually as large or larger. The real moments on protactinium, and their order, may be quite different, or they may vanish.", "Protactinium has no stable isotope, so this crystal is radioactive.", "Its band edges weren't searched for again with spin–orbit coupling, so its gap with that may be too wide. Its two gaps alone don't show whether spin–orbit coupling has inverted the bands.", "r²SCAN+rVV10 can choose the wrong magnetic order, or give one to a crystal that really has none."], "caution": "Some of these results are doubtful; see the notes after them.", "structure": {"cell": {"a": 8.775, "c": 24.845}, "sites": [["K", "3a", 0, 0, 0], ["K", "9e", 0.5, 0, 0], ["Sc", "3b", 0, 0, 0.5], ["Pa", "9d", 0.5, 0, 0.5], ["Te", "6c", 0, 0, 0.241], ["Te", "18h", 0.1596, 0.8404, 0.5709]], "relaxed_in": "r²SCAN+rVV10", "before_relaxation": {"source": "a calculated one from the Alexandria database", "space_group": "R-3m", "cell": {"a": 8.767, "c": 25.319}, "sites": [["K", "3a", 0, 0, 0], ["K", "9e", 0.5, 0, 0], ["Sc", "3b", 0, 0, 0.5], ["Pa", "9d", 0.5, 0, 0.5], ["Te", "6c", 0, 0, 0.2395], ["Te", "18h", 0.1611, 0.8389, 0.5699]]}}, "values": {"formation_energy_eV_per_atom": -1.23, "energy_above_hull_meV_per_atom": 14, "cohesive_energy_eV_per_atom": 4.26, "band_gap_eV": 0.1, "density_g_per_cm3": 5.76, "volume_Å3_per_atom": 34.52, "magnetic_order": "antiferromagnetic", "kind_of_order_is_decided_in_this_method": true, "net_moment_μB_per_formula_unit": 0.0, "formation_energy_with_spin_orbit_eV_per_atom": -1.219, "band_gap_with_spin_orbit_eV": 0.1, "dimensions_of_bonding": 3, "is_polar": false, "nearest_neighbours_Å": {"Sc–Te": 3.0, "Pa–Te": 3.13, "K–Te": 3.42}, "neighbours": {"K1": "6 Te at 3.55 Å [KTe₆ octahedron, angles 80 to 100°]", "K2": "6 Te (2 at 3.42 and 4 at 3.44 Å) [KTe₆ octahedron, angles 75 to 105°]", "Sc": "6 Te at 3.00 Å [ScTe₆ octahedron]", "Pa": "6 Te (4 at 3.13 and 2 at 3.14 Å) [PaTe₆ octahedron, angles 86 to 94°]", "Te1": "3 Pa at 3.14 Å and 3 K at 3.42 Å", "Te2": "1 Sc at 3.00 Å, 2 Pa at 3.13 Å and 3 K (2 at 3.44 and 1 at 3.55 Å)"}, "lowest_mixture_of_other_formulas": [{"formula": "K2PaTe3", "space_group": "C2/m", "share_of_atoms": 0.562, "formation_energy_eV_per_atom": -1.274, "structure_is_by_analogy": true}, {"formula": "KScTe2", "space_group": "R-3m", "share_of_atoms": 0.25, "formation_energy_eV_per_atom": -1.485, "structure_is_by_analogy": true}, {"formula": "Pa7Te12", "space_group": "P-6", "share_of_atoms": 0.139, "formation_energy_eV_per_atom": -1.039, "structure_is_by_analogy": true}, {"formula": "Pa7Te", "space_group": "Fm-3m", "share_of_atoms": 0.049, "formation_energy_eV_per_atom": -0.245, "structure_is_from": "Alexandria"}], "energy_above_that_mixture_meV_per_atom": 14}, "notes_on_the_results": {"notes": ["Through its 6 Te, Sc shares edges with 6 Pa. Through its 6 Te, Pa shares edges with 2 Sc and 4 Pa. That count leaves out K.", "Whether the band gap is direct is left open, since the calculated cell, of 32 atoms, is nearly 8 copies of a smaller one, whose bands it folds together.", "In r²SCAN+rVV10, a gap as narrow as this crystal's is often half the real one, or less."]}, "run_times": {"relaxation_and_ground_state": ["The learned potential PET-MAD, first guess at the structure, which DFT may not use (16 atoms): 9 s on 4 vCPUs (Intel Xeon).", "r²SCAN+rVV10 single point (16 atoms, 25 k-points, spin-polarised): 30 s on 4 vCPUs (Intel Xeon).", "r²SCAN+rVV10 single point, 12 runs: from 9 s (16 atoms, 108 k-points, light settings) to 13 min (64 atoms, 64 k-points, spin-polarised, light settings) on 16 vCPUs, summing to 20 min.", "r²SCAN+rVV10 relaxation (16 atoms, 108 k-points, spin-polarised, 5 steps): 37 s on 16 vCPUs (Intel Xeon).", "r²SCAN+rVV10 single point with band energies, 3 runs (32 atoms, spin-polarised): from 38 s (16 k-points, bands at 9 k-points) to 2.4 min (256 k-points, bands at 28 k-points) on 16 vCPUs (Intel Xeon), summing to 5.1 min.", "r²SCAN+rVV10+SOC single point with band energies (32 atoms, 16 k-points, bands at 9 k-points): 3.3 min on 16 vCPUs (Intel Xeon).", "Together these used 7.9 vCPU-hours."]}}